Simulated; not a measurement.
{"formula": "C12H10CuIN4", "space_group": "P-1", "property": "electric field gradients and quadrupole couplings", "method": {"name": "r²SCAN+rVV10", "program": "dft", "known_error": "In our tests on 74 crystals, 83 quadrupole couplings of various elements lay typically 10% from the measured ones, and within 25% four times in five, though small ones can be far off."}, "notes": ["The gradients are for atoms at rest. Vzz is the tensor's principal value of largest size. A coupling is the size of eQVzz/h, for the isotope's tabulated quadrupole moment Q (Stone, IAEA, INDC(NDS)-0833, 2021). A site's number counts its element's sites in the structure's order.", "Spin–orbit coupling is left out, which can move the gradients at and beside I. In our tests it moved some heavy elements' by next to nothing, and Bi's in Bi₂Se₃ by over half.", "Our tests had no ²H, and no ¹⁴N in a molecule. Where water or a CH₃, NH₃ or NH₄ group turns, a measured coupling is an average, and can be far smaller.", "The remaining notes are on the crystal's structure and ground state.", "r²SCAN binds monovalent Cu in halides too weakly against divalent Cu and the metal, by 0.3 to 0.5 eV for each Cu atom in our tests against measurement. So it makes the real CuCl, CuBr and CuI unstable, and halides with less Cu too stable.", "r²SCAN+rVV10 puts Cu's and Ag's filled d levels too high, so such a compound's gap is typically 0.6 to 1.1 eV too narrow, and can close."], "structure": {"cell": {"a": 7.8, "b": 9.56, "c": 9.961, "alpha": 105.58, "beta": 104.29, "gamma": 110.02}, "sites": [["Cu", "2i", 0.0863, 0.1601, 0.1528], ["C", "2i", 0.0835, 0.3485, 0.9608], ["C", "2i", 0.1437, 0.0369, 0.396], ["C", "2i", 0.1743, 0.3933, 0.8684], ["C", "2i", 0.2125, 0.9332, 0.4317], ["C", "2i", 0.2777, 0.973, 0.238], ["C", "2i", 0.2872, 0.2421, 0.9599], ["C", "2i", 0.3216, 0.6596, 0.3724], ["C", "2i", 0.3738, 0.7776, 0.3138], ["C", "2i", 0.4008, 0.5492, 0.3537], ["C", "2i", 0.4272, 0.3307, 0.7846], ["C", "2i", 0.4724, 0.447, 0.7232], ["C", "2i", 0.5007, 0.2164, 0.7643], ["N", "2i", 0.1547, 0.2542, 0.0168], ["N", "2i", 0.1836, 0.0598, 0.2743], ["N", "2i", 0.2987, 0.8937, 0.331], ["N", "2i", 0.304, 0.3244, 0.8681], ["H", "2i", 0.0297, 0.6257, 0.01], ["H", "2i", 0.0716, 0.0991, 0.4494], ["H", "2i", 0.1586, 0.4663, 0.8047], ["H", "2i", 0.2147, 0.8891, 0.5209], ["H", "2i", 0.2204, 0.6521, 0.4306], ["H", "2i", 0.3232, 0.959, 0.1433], ["H", "2i", 0.3747, 0.1794, 0.9847], ["H", "2i", 0.3581, 0.455, 0.3965], ["H", "2i", 0.4157, 0.5366, 0.7387], ["H", "2i", 0.453, 0.1187, 0.802], ["I", "2i", 0.206, 0.7897, 0.7903]], "relaxed_in": "r²SCAN+rVV10", "starting_structure": "a measured one from the Crystallography Open Database"}, "values": {"sites": {"Cu": {"Vzz_1e21_V_per_m2": 14.2, "asymmetry": 0.51, "Vzz_axis": "at 87° to its shortest bond (to N)", "isotope": "63Cu", "quadrupole_coupling_size_MHz": 75.4, "highest_NQR_line_MHz": 39.3}, "C1": {"Vzz_1e21_V_per_m2": -2.07, "asymmetry": 0.06}, "C2": {"Vzz_1e21_V_per_m2": -2.09, "asymmetry": 0.13}, "C3": {"Vzz_1e21_V_per_m2": -2.59, "asymmetry": 0.65}, "C4": {"Vzz_1e21_V_per_m2": -2.49, "asymmetry": 0.69}, "C5": {"Vzz_1e21_V_per_m2": -2.08, "asymmetry": 0.31}, "C6": {"Vzz_1e21_V_per_m2": -2.02, "asymmetry": 0.36}, "C7": {"Vzz_1e21_V_per_m2": 2.35, "asymmetry": 0.29}, "C8": {"Vzz_1e21_V_per_m2": -3.05, "asymmetry": 0.24}, "C9": {"Vzz_1e21_V_per_m2": 3.2, "asymmetry": 0.02}, "C10": {"Vzz_1e21_V_per_m2": -3.05, "asymmetry": 0.25}, "C11": {"Vzz_1e21_V_per_m2": 2.27, "asymmetry": 0.29}, "C12": {"Vzz_1e21_V_per_m2": 1.87, "asymmetry": 0.21}, "N1": {"Vzz_1e21_V_per_m2": -4.89, "asymmetry": 0.4, "isotope": "14N", "quadrupole_coupling_size_MHz": 2.42, "highest_NQR_line_MHz": 2.06}, "N2": {"Vzz_1e21_V_per_m2": -4.99, "asymmetry": 0.38, "isotope": "14N", "quadrupole_coupling_size_MHz": 2.47, "highest_NQR_line_MHz": 2.09}, "N3": {"Vzz_1e21_V_per_m2": -4.99, "asymmetry": 0.18, "isotope": "14N", "quadrupole_coupling_size_MHz": 2.46, "highest_NQR_line_MHz": 1.96}, "N4": {"Vzz_1e21_V_per_m2": -4.87, "asymmetry": 0.19, "isotope": "14N", "quadrupole_coupling_size_MHz": 2.41, "highest_NQR_line_MHz": 1.92}, "H1": {"Vzz_1e21_V_per_m2": 2.94, "asymmetry": 0.08, "isotope": "2H", "quadrupole_coupling_size_MHz": 0.203, "highest_NQR_line_MHz": 0.156}, "H2": {"Vzz_1e21_V_per_m2": 2.99, "asymmetry": 0.08, "isotope": "2H", "quadrupole_coupling_size_MHz": 0.207, "highest_NQR_line_MHz": 0.159}, "H3": {"Vzz_1e21_V_per_m2": 2.86, "asymmetry": 0.11, "isotope": "2H", "quadrupole_coupling_size_MHz": 0.198, "highest_NQR_line_MHz": 0.154}, "H4": {"Vzz_1e21_V_per_m2": 2.82, "asymmetry": 0.11, "isotope": "2H", "quadrupole_coupling_size_MHz": 0.195, "highest_NQR_line_MHz": 0.152}, "H5": {"Vzz_1e21_V_per_m2": 2.85, "asymmetry": 0.08, "isotope": "2H", "quadrupole_coupling_size_MHz": 0.197, "highest_NQR_line_MHz": 0.152}, "H6": {"Vzz_1e21_V_per_m2": 2.82, "asymmetry": 0.13, "isotope": "2H", "quadrupole_coupling_size_MHz": 0.195, "highest_NQR_line_MHz": 0.153}, "H7": {"Vzz_1e21_V_per_m2": 2.85, "asymmetry": 0.13, "isotope": "2H", "quadrupole_coupling_size_MHz": 0.197, "highest_NQR_line_MHz": 0.154}, "H8": {"Vzz_1e21_V_per_m2": 2.85, "asymmetry": 0.05, "isotope": "2H", "quadrupole_coupling_size_MHz": 0.197, "highest_NQR_line_MHz": 0.15}, "H9": {"Vzz_1e21_V_per_m2": 2.82, "asymmetry": 0.08, "isotope": "2H", "quadrupole_coupling_size_MHz": 0.195, "highest_NQR_line_MHz": 0.15}, "H10": {"Vzz_1e21_V_per_m2": 2.77, "asymmetry": 0.12, "isotope": "2H", "quadrupole_coupling_size_MHz": 0.191, "highest_NQR_line_MHz": 0.149}, "I": {"Vzz_1e21_V_per_m2": 16.1, "asymmetry": 0.24, "isotope": "127I", "quadrupole_coupling_size_MHz": 268, "highest_NQR_line_MHz": 79.6}}}, "ground_state": {"method": "r²SCAN+rVV10", "program": "dft", "energy_above_hull_meV_per_atom": 216, "magnetic_order": "none"}, "notes_on_the_results": {"notes": ["By Löwdin's projections, Cu's d orbitals hold 9.77 electrons, and dxy + dx²−y² − (dxz + dyz)/2 − dz² is −0.02, with z along the axis of Vzz. These counts move charge from anions to cations, so they compare only between sites with like neighbours, and to about 0.03 electron. A positive imbalance makes Vzz more positive, but uneven p orbitals, which aren't counted, often outweigh it.", "The remaining notes are on the crystal's structure and ground state.", "Its volume ends 6% smaller than in the measured structure from which it began. The calculation leaves out thermal and zero-point expansion."]}, "run_times": {"this_property": ["r²SCAN+rVV10 single point with electric field gradients (56 atoms, 80 k-points): 42 s on 16 vCPUs (Intel Xeon).", "r²SCAN+rVV10 single point (56 atoms, 80 k-points): 36 s on 16 vCPUs (AMD EPYC).", "Together these used 21 vCPU-minutes."]}}